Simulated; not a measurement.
{"formula": "NaZnF3", "space_group": "Cmcm", "property": "lattice thermal conductivity", "of": {"temperature_K": 600}, "method": {"name": "the phonons' Boltzmann equation with three-phonon, four-phonon and isotope scattering, and wave-like tunnelling between branches, on forces from r²SCAN", "program": "The DFT code, phono3py 4.13 and FourPhonon 1.3, with our own scripts for the force constants", "known_error": "In our tests near 300 K, some in PBEsol, crystals that were too anharmonic for this method or had imaginary modes came out at 0.3 to 4 times the measured value."}, "notes": ["The crystal is taken as perfectly ordered, and any mixing of its elements on one kind of site, as in a solid solution, would usually lower the conductivity, and greatly if their masses differ widely.", "An element's sites are numbered in the order in which the structure lists them.", "Wavevectors q are in the reciprocal axes of the conventional cell. After ≡ comes the shortest equivalent one.", "The remaining notes are on the crystal's structure and ground state.", "The gap of a halide in r²SCAN is typically 25 to 35% too narrow, by our tests."], "caution": "Some of these results are doubtful; see the notes after them.", "values": {"conductivity_W_per_m_K": null}, "structure": {"cell": {"a": 3.034, "b": 10.03, "c": 7.408}, "sites": [["Na", "4c", 0, 0.2541, 0.25], ["Zn", "4a", 0, 0, 0], ["F", "4c", 0, 0.9229, 0.25], ["F", "8f", 0, 0.3697, 0.5598]], "relaxed_in": "r²SCAN", "starting_structure": "a calculated one from the Materials Cloud three-dimensional crystals database, as copied in the data set Massive Atomic Diversity"}, "ground_state": {"method": "r²SCAN", "program": "dft", "energy_above_hull_meV_per_atom": 13, "magnetic_order": "none"}, "notes_on_the_results": {"notes": ["The conductivity isn't settled, since in displacements as large as thermal motion's at 600 K the cubic forces are 35.0% of the harmonic ones, and we trust force constants of the lattice at rest only up to 30%. The fitted force constants give no imaginary phonon.", "Its phonons' widths are on average 13.7% of their frequencies, where we trust this perturbation theory only up to 8%. Without four-phonon scattering, whose calculated rates are unsure once they are so high, the mean width would be 8.5%. The solution itself came to 1.62 W/(m K), as a mean over directions. That and the figures below may be far off, and count as no values. In our tests, crystals that were too anharmonic mostly came out at 0.4 to 0.9 times their measured conductivities, but CuI at 4 times. The force constants were fitted to the forces in 128 randomly displaced supercells, with Born charges found by perturbation theory with r²SCAN.", "By direction, the solution came to 1.94 W/(m K) along a, 1.13 along b and 1.79 along c.", "The heat capacity is 3.56 MJ/(m³ K). In displacements as large as classical thermal motion's, the cubic forces are 35% of the harmonic ones. The strongest bonds set that figure, which says little of a loosely held atom. Over all the modes, most of which carry little heat, the phonons' widths are on average 13.7% of their frequencies, and would be 8.5% without four-phonon scattering. Four-phonon collisions make 31% of the scattering of those that carry the heat.", "Half of the heat is carried by phonons below 82 cm⁻¹, and nine tenths below 303, in a spectrum that reaches 507. Half is carried by free paths of over 1.9 nm, in modes that hold 2.1% of the heat capacity. Half is carried by phonons that are faster than 2.6 km/s, and half by those that live longer than 0.68 ps. These medians follow whichever modes still carry the heat, so more scattering can raise them.", "By frequency, in steps of 50 cm⁻¹ from zero, the shares of the heat are 27, 33, 13, 7, 6, 4, 4 and 3%, with 3% above 400. By branch, counted from the lowest at each wavevector, the first 6 carry 13, 22, 20, 7, 6 and 2%, and the other 24 together 30%.", "These are the 8 modes with the largest shares of the heat on this mesh of 1,050 wavevectors, each with its number of equivalent wavevectors, its frequency, speed and lifetime, and their joint share: branch 3 at q = (1/15, 0, 0), ×2, 44 cm⁻¹, 5.8 km/s, 4.7 ps, 2.4%; branch 3 at q = (0, 1/5, 0), ×2, 32 cm⁻¹, 4.7 km/s, 7.1 ps, 2.1%; branch 3 at q = (0, 0, 1/7), ×2, 37 cm⁻¹, 5.7 km/s, 4.7 ps, 1.9%; branch 2 at q = (0, 1/5, 1/7), ×4, 25 cm⁻¹, 2.6 km/s, 12 ps, 1.9%; branch 2 at q = (1/15, 1/5, 0), ×4, 29 cm⁻¹, 2.9 km/s, 8.8 ps, 1.8%; branch 3 at q = (1/15, 0, 1/7), ×4, 51 cm⁻¹, 5.2 km/s, 2.6 ps, 1.7%; branch 2 at q = (1/15, 0, 1/7), ×4, 34 cm⁻¹, 3.6 km/s, 5.3 ps, 1.7%; branch 2 at q = (1/15, 1/5, 1/7), ×8, 39 cm⁻¹, 3.4 km/s, 2.7 ps, 1.3%. The modes nearest Γ also stand for the longer waves that the mesh misses, so their shares, and those of the lowest frequencies, depend on the mesh. The four-phonon rates are sampled at random, so the lifetime and share of a mode that is scattered mostly that way can be far off.", "It would be 29% higher without four-phonon scattering, the same with one isotope of each element, and the same by relaxation times, which treat every collision as resisting the flow. Tunnelling between modes gives 41% of it, or 0.67 W/(m K), which is left out of the shares of the heat above. Our own correction for the longest sound waves, which phono3py's mesh samples poorly, gives 5% of the conductivity. In grains of 100 nm, whose walls scatter every phonon, it is 1.56 W/(m K), or 96% as much. That includes 0.67 W/(m K) of tunnelling, which was calculated again with the walls' scattering added to the modes' widths. Of the heat in those grains, tunnelling aside, half is carried below 88 cm⁻¹ and nine tenths below 312, and the lowest three branches carry 52%. With tunnelling, the conductivity within such a grain is 1.87 W/(m K) along a, 1.07 along b and 1.73 along c. Tunnelling isn't calculated again for the mean values without four-phonon scattering and with one isotope of each element, but is held at 0.67 W/(m K).", "By the fitted force constants, the lowest optical mode at Γ is 71 cm⁻¹, moving the atoms mostly along a, with 74% of its kinetic energy on Zn and 26% on F (26% on F2); and the lowest mode of the waves that double the cell, at the zone-boundary point q = (1, 0, 0) ≡ (0, 1, 0), is 46 cm⁻¹, moving the atoms mostly along c, with 49% of its kinetic energy on Zn, 41% on F (31% on F2) and 10% on Na. A mode can be low because its atoms are heavy, so these shares needn't show which atom is held most loosely.", "At 600 K its phonons are strongly damped. Heat then also shifts their frequencies, which is left out, and can change the value by a third or more.", "A separate calculation of its harmonic spectrum, by frozen waves, found no imaginary mode at its own wavevectors.", "The remaining notes are on the crystal's structure and ground state.", "The crystal lies 13 meV per atom above another structure of this formula, a measured one (COD 1546378) in space group Pnma."]}, "run_times": {"this_property": ["Drawing of randomly displaced supercells: 3 s on 4 vCPUs (Intel Xeon).", "r²SCAN single point, 128 runs: from 10 s (30 atoms, 12 k-points) to 44 s (50 atoms, 2×2×2 k-mesh) on 4 vCPUs (Intel Xeon), summing to 61 min.", "r²SCAN single point, 4 runs (50 atoms, 12 k-points): 5 to 6 s each on 16 vCPUs (AMD EPYC), summing to 22 s.", "r²SCAN DFPT permittivity and Born charges with their ground state (10 atoms, 96 k-points, further k-points of its own for the field's response): 9 s on 16 vCPUs (AMD EPYC).", "phono3py and FourPhonon, phonon Boltzmann transport with three-phonon scattering and randomly sampled four-phonon processes, after a fit of force constants to given forces (10 atoms, 1,050 three-phonon q-points): 4.0 min on 16 vCPUs (Intel Xeon).", "Together these used 5.3 vCPU-hours."]}}